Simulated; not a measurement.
{"formula": "K3Cu2CoF9", "space_group": "P4/mmm", "property": "altermagnetism and spin splitting", "method": {"name": "r²SCAN+U (U = 3 eV on Cu and 2.3 eV on Co)", "program": "dft", "known_error": "Its classing of a given order agreed with a second analysis for all 137 antiferromagnets in our tests, so it is as sure as the calculated order and structure."}, "notes": ["In the calculated order, spins are opposed in all of the Cu–Cu pairs at 3.84 Å and in all of the Co–Cu pairs at 3.93 Å. The real crystal's pattern can be another.", "The remaining notes are on the crystal's structure and ground state.", "In our tests on five chlorides and bromides, the gap in r²SCAN with a U was up to 1.5 eV too narrow. We have tested no fluoride, whose gap may be several eV too narrow.", "r²SCAN+U can choose the wrong magnetic order, or give one to a crystal that really has none.", "Where Cu is beyond divalent, the gap and the moments can be false: r²SCAN with a U gave both to LaCuO₃, whose films are paramagnetic metals (Wang et al., arXiv:2504.07369, 2025)."], "values": {"is_altermagnet": false, "largest_spin_moment_within_a_sphere_μB": 2.62}, "structure": {"cell": {"a": 4.11, "c": 11.703}, "sites": [["K", "1a", 0, 0, 0], ["K", "2g", 0, 0, 0.3259], ["Cu", "2h", 0.5, 0.5, 0.164], ["Co", "1d", 0.5, 0.5, 0.5], ["F", "1c", 0.5, 0.5, 0], ["F", "2e", 0, 0.5, 0.5], ["F", "2h", 0.5, 0.5, 0.3272], ["F", "4i", 0, 0.5, 0.1642]], "relaxed_in": "r²SCAN+U (U = 3 eV on Cu and 2.3 eV on Co)", "starting_structure": "a calculated one, made by putting other elements into a structure from the Materials Project or the Crystallography Open Database and relaxing it with the learned potential PET-OMat"}, "ground_state": {"method": "r²SCAN+U", "program": "dft", "energy_above_hull_meV_per_atom": 19, "magnetic_order": "antiferromagnetic"}, "notes_on_the_results": {"notes": ["It isn't an altermagnet, since a translation takes one spin's atoms to the other's, which makes the two spins' bands the same at every k-point. None of the orders that were searched is one."]}}